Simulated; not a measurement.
{"formula": "MnPaGe2O8", "space_group": "I-4m2", "property": "band gap", "method": {"name": "HSE06, without phonons or spin–orbit coupling", "program": "dft", "known_error": "In our tests on 44 magnetic insulators of 3d metals, HSE06 missed the measured gap, mostly an edge of absorption, by 0.7 eV on average, and was usually too wide."}, "notes": ["The least direct gap is taken within one spin.", "Spin–orbit coupling, which is left out, may narrow this gap, as it does those of UO₃'s forms by 0.4 to 1.0 eV (Wei et al., 2025).", "Without it, HSE06's gaps for four of those are 0.3 to 1.3 eV wider than the measured ones.", "HSE06 can hold up moments and open a false gap in a compound that is really a metal, as many with one d electron or a mixed valence are.", "HSE06 with spin–orbit coupling isn't set up here for magnets.", "Coordinates of k are in the reciprocal axes of the conventional cell.", "The remaining notes are on the crystal's structure and ground state.", "Few compounds of Pa have been made, so a missing competing phase is likelier than usual.", "r²SCAN+U can choose the wrong magnetic order, or give one to a crystal that really has none."], "caution": "The crystal's structure or ground state is in some doubt; see the notes after the results.", "values": {"band_gap_eV": 0.99, "gap_type": "between opposite spins", "valence_top_at": "zone-boundary point k = (0.5, 0, 0.5)", "conduction_bottom_at": "zone-boundary point k = (1, 0, 0)", "least_direct_gap_eV": 1.01, "least_direct_gap_at": "zone-boundary point k = (1, 0, 0)", "band_gap_with_spin_orbit_eV": null, "sizes_of_the_largest_moments_within_atomic_spheres_μB": {"Mn": 3.6}}, "structure": {"cell": {"a": 6.697, "c": 6.538}, "sites": [["Mn", "2a", 0, 0, 0], ["Pa", "2c", 0, 0.5, 0.25], ["Ge", "2b", 0, 0, 0.5], ["Ge", "2d", 0, 0.5, 0.75], ["O", "8i", 0.1895, 0, 0.6791], ["O", "8i", 0.3043, 0, 0.0658]], "relaxed_in": "r²SCAN+U (U = 1.7 eV on Mn)", "starting_structure": "a calculated one from the Alexandria database"}, "ground_state": {"method": "r²SCAN+U", "program": "dft", "energy_above_hull_meV_per_atom": 160, "band_gap_eV": 0.0, "band_gap_with_spin_orbit_eV": 0.0, "magnetic_order": "ferromagnetic", "kind_of_order_is_decided_in_this_method": false}, "notes_on_the_results": {"notes": ["The valence top is in the minority spin, and the conduction bottom in the other.", "The structure was relaxed as a metal's, since r²SCAN+U leaves it no gap.", "The remaining notes are on the crystal's structure and ground state.", "The Mn ions lie on a symmetry axis and, by a rough count from the net moment, may have their d level partly filled, and no run started from a Jahn–Teller distortion that alternates from ion to ion. So r²SCAN+U could have missed a gap that needs such a distortion, or an order of the orbitals or charges.", "The crystal comes out as a metal with its U, which suits insulators: a U favours moments, and an order of charges or orbitals that would open a gap can be missed.", "Spin–orbit coupling takes the ground state's density of states at the Fermi level from 0.05 to 0.00 per eV per atom."]}, "run_times": {"this_property": ["HSE06 single point with band energies, 3 runs (12 atoms, 5×5×5 k-mesh, spin-polarised): from 2.4 min (bands at 3 k-points) to 3.6 min (bands at 5 k-points) on 16 vCPUs (Intel Xeon), summing to 9.4 min.", "PBEsol+U single point, 2 runs (12 atoms, 3×3×3 k-mesh, spin-polarised): 4 s each on 4 vCPUs (AMD EPYC).", "PBEsol+U search for the lowest filling of the orbitals (12 atoms, 3×3×3 k-mesh, spin-polarised, light settings): 4 s on 4 vCPUs (AMD EPYC).", "Together these used 2.5 vCPU-hours."]}}